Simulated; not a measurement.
{"formula": "La2ZnPdO6", "space_group": "P2_1/c", "property": "point defect", "of": {"defect": "O vacancy", "site": ["O", "4e", 0.3409, 0.213, 0.0456]}, "method": {"name": "HSE06 supercell at one k-point, with the atoms held where r²SCAN left them after a search in PBEsol, and corrected for its size", "program": "VASP 6.6.1, with our DFT code for the band gap and the permittivities, and pydefect 0.10.1 for the correction", "known_error": "Seven anion vacancies' levels were 0.5 eV from measured ones on average."}, "notes": ["In such a compound of Pd, HSE06's gap may be too wide as well as too narrow, and the levels' depths err with it.", "The remaining notes are on the crystal's structure and ground state.", "The gap of an oxide of Zn, Cd, In or tetravalent Sn in r²SCAN is often half the real one."], "caution": "Some of these results are doubtful; see the notes after them.", "values": {"host_band_gap_eV": 2.94, "stable_charges": [2, 1, 0], "further_charges_may_be_stable": true, "transition_levels": [{"charges": "+2/+1", "above_valence_band_eV": 0.73, "below_conduction_band_eV": 2.21}, {"charges": "+1/0", "above_valence_band_eV": 1.44, "below_conduction_band_eV": 1.5}]}, "structure": {"cell": {"a": 5.583, "b": 5.652, "c": 9.673, "beta": 125.22}, "sites": [["La", "4e", 0.2594, 0.0451, 0.7496], ["Zn", "2a", 0, 0, 0], ["Pd", "2d", 0.5, 0, 0.5], ["O", "4e", 0.169, 0.0186, 0.253], ["O", "4e", 0.2573, 0.7064, 0.0448], ["O", "4e", 0.3409, 0.213, 0.0456]], "relaxed_in": "r²SCAN", "starting_structure": "a calculated one from the Alexandria database"}, "ground_state": {"method": "r²SCAN", "program": "our DFT code", "energy_above_hull_meV_per_atom": 0, "magnetic_order": "none"}, "notes_on_the_results": {"notes": ["Charges from +2 to 0 were calculated, in a supercell of 80 atoms whose images lie 11.2 Å apart. There, at one mean-value k-point, away from Γ, VASP relaxed eight defect structures with PBEsol, and then, with r²SCAN, the best at each charge that the defect held. A relaxation stops, often at its first step in the second functional, once it is predicted to gain under 4 meV more in the first or 8 meV in the second, and that gain is counted. One that runs out of steps may have up to 50 meV left. The size correction (after Kumagai and Oba) uses a static permittivity of 22 to 23 by axis. Of three sites it is on the one that is lowest at a charge of +2, by 0.07 and 0.07 eV in PBEsol. Its other charges were started only there, and on another site its levels may differ.", "VASP then ran HSE06 on three of the defect's structures and on the perfect cell, with the atoms held. Those are the states that were stable in r²SCAN or might become so, and the hybrid hasn't tested any other charge. The valence-band top is the perfect cell's highest level, moved by r²SCAN's step from its k-point to the true top, and the gap of 2.9 eV is HSE06's by our DFT code.", "As the Fermi level rises through the gap, the defect's charge goes from +2 to +1, then 0. (+2/+1) lies 0.73 eV above the valence-band top and 2.21 eV below the conduction-band bottom. (+1/0) lies 1.44 eV above the valence-band top and 1.50 eV below the conduction-band bottom. No negative state was found to be stable in the gap.", "Counting from the valence-band top, the study from r²SCAN's energies, in the same gap, has (+2/+1) at 1.09 eV; (+1/0) at 1.65 eV.", "At a charge of +2, its nearest Pd (at first 2.02 Å away) moves about 0.05 Å outwards, its nearest Zn (at first 2.07 Å away) moves about 0.15 Å outwards, and its nearest La (at first 2.44 Å away) moves about 0.15 Å outwards. At a charge of +1, with one unpaired electron and 81% of the atoms' spin on one Pd and one O, its nearest Pd (at first 2.02 Å away) moves about 0.05 Å inwards, its nearest Zn (at first 2.07 Å away) moves about 0.15 Å outwards, and its nearest La (at first 2.44 Å away) moves about 0.1 Å outwards. At a charge of 0, its nearest Pd (at first 2.02 Å away) moves about 0.25 Å inwards, its nearest Zn (at first 2.07 Å away) moves about 0.1 Å outwards, and its nearest La (at first 2.44 Å away) moves about 0.05 Å outwards.", "At a charge of +2, HSE06 leaves a force of 0.9 eV/Å, net of any in the perfect cell, on an atom, so that state might gain up to some tenths of an eV by relaxing.", "No run was made at a negative charge, since the search stops where PBEsol shows no level of the defect's own for more electrons, so such a state isn't ruled out."]}, "run_times": {"this_property": ["Our DFT code, r²SCAN single point (20 atoms, 36 k-points): 16 s on 4 vCPUs (Intel Xeon).", "Our DFT code, HSE06 single point (20 atoms, 32 k-points): 1.9 min on 16 vCPUs (Intel Xeon).", "Our DFT code, r²SCAN single point with band energies (20 atoms, 72 k-points, bands at 4 k-points): 24 s on 4 vCPUs (Intel Xeon).", "Our DFT code, r²SCAN DFPT Γ-point phonons, permittivity and Born charges with their ground state (20 atoms, 75 k-points, further k-points of its own for the field's response): 82 s on 16 vCPUs (Intel Xeon).", "pydefect, finite-size charge corrections, 10 runs: 1 to 3 s each on 4 vCPUs (AMD EPYC), summing to 26 s.", "Its runs, timed or not, include those on the perfect crystal, and the semilocal search for the defect's structures."]}}